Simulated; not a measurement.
{"formula": "Ca6Co3RhO12", "space_group": "P-1", "property": "dielectric response", "method": {"name": "PBEsol+U (U = 3.32 eV on Co and 3.5 eV on Rh) perturbation theory, at 0 K", "program": "dft", "known_error": "In our tests of PBEsol on magnetic insulators, nearly all with a U, the electronic permittivity was typically 17% above the measured one (17 crystals, whose mean errors ran from 5 to 40%), and the static one typically 15% off, mostly too high, and at worst by about 43% (19, many measured at room temperature), but no tested crystal had a moment on a 4d or 5d metal."}, "notes": ["The remaining notes are on the crystal's structure and ground state.", "The crystal's structure is within 0.1 Å of space group R-3.", "r²SCAN+U can choose the wrong magnetic order, or give one to a crystal that really has none.", "With a U, an order of the d orbitals can distort a crystal far more than it really does."], "caution": "Some of these results are doubtful; see the notes after them.", "structure": {"cell": {"a": 6.323, "b": 6.341, "c": 6.365, "alpha": 91.49, "beta": 91.59, "gamma": 91.51}, "sites": [["Ca", "2i", 0.1114, 0.7593, 0.383], ["Ca", "2i", 0.2358, 0.617, 0.8892], ["Ca", "2i", 0.3812, 0.1133, 0.7611], ["Co", "1a", 0, 0, 0], ["Co", "2i", 0.2496, 0.2386, 0.2421], ["Rh", "1h", 0.5, 0.5, 0.5], ["O", "2i", 0.0441, 0.9078, 0.7143], ["O", "2i", 0.0882, 0.2854, 0.9494], ["O", "2i", 0.2067, 0.4178, 0.5449], ["O", "2i", 0.2877, 0.9535, 0.088], ["O", "2i", 0.4123, 0.5383, 0.2055], ["O", "2i", 0.4595, 0.7956, 0.5842]], "relaxed_in": "r²SCAN+U (U = 2.3 eV on Co)", "starting_structure": "a calculated one from the Materials Project"}, "values": {"static_permittivity": null, "electronic_permittivity": null, "ionic_permittivity": null, "refractive_index": null, "principal_refractive_indices": null, "birefringence": null, "reflectance_below_the_gap": null, "electronic_polarisability_Å3_per_formula_unit": null, "static_permittivity_tensor": null, "electronic_permittivity_tensor": null, "born_charges_e": null, "infrared_active_frequencies_cm-1": null, "permittivity_that_each_adds": null, "other_optical_frequencies_cm-1": null, "highest_polar_longitudinal_frequency_cm-1": null}, "ground_state": {"method": "r²SCAN+U", "program": "dft", "energy_above_hull_meV_per_atom": 27, "magnetic_order": "ferrimagnetic"}, "notes_on_the_results": {"notes": ["Those differ slightly, which adds to the error of any difference between the runs, and can by itself fail a check.", "No permittivity is given. In r²SCAN+U the gap is under 0.3 eV, so the crystal was relaxed again in PBEsol+U, with a U of 3.32 eV on Co and 3.5 eV on Rh. These results are for that crystal, and the structure that is given is the one from which it began. The new cell is 2.4% smaller. In PBEsol+U the crystal has no gap, so it screens a steady field completely.", "The remaining notes are on the crystal's structure and ground state.", "The crystal's relaxation began in space group R-3 with 22 atoms in the primitive cell, and didn't keep that symmetry.", "The crystal has moments on Rh, which has no U, and in our tests on such compounds so narrow a gap in r²SCAN+U was typically a seventh of HSE06's.", "The ground state leaves out spin–orbit coupling, which is strong on Rh, and can change or remove the moments, and with them the order and any gap."]}, "run_times": {"this_property": ["PBEsol+U single point (22 atoms, 36 k-points, spin-polarised): 1.7 min on 4 vCPUs (Intel Xeon).", "PBEsol+U search for the lowest filling of the orbitals, 2 runs (22 atoms, 12 k-points, spin-polarised, light settings): 38 s to 5.0 min each on 4 vCPUs (Intel Xeon).", "PBEsol+U single point, 11 runs (22 atoms, spin-polarised): from 28 s (3×3×3 k-mesh, light settings) to 50 s (36 k-points) on 4 vCPUs (Intel Xeon), summing to 7.0 min.", "PBEsol+U relaxation, 3 runs (22 atoms, spin-polarised): from 47 s (360 k-points, 2 steps) to 3.1 min (150 k-points, 5 steps) on 16 vCPUs, summing to 5.0 min.", "PBEsol+U single point with band energies, 4 runs (22 atoms, 360 k-points, spin-polarised): from 76 s (bands at 60 k-points) to 2.3 min (bands at 482 k-points) on 16 vCPUs (Intel Xeon), summing to 6.5 min.", "Together these used 4.0 vCPU-hours."]}}